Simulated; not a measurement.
{"formula": "AgFe(SeO3)2", "space_group": "Pna2_1", "property": "surface energy and band edges", "of": {"face": "(1 0 0)", "termination": "O, with O at 1.36 Å, Se at 1.60 Å, O at 1.73 Å and Ag at 2.89 Å beneath it as cut"}, "method": {"name": "r²SCAN+U (U = 2.5 eV on Fe) on a slab, with HSE06 for the band edges that are marked so", "program": "dft", "known_error": "Magnets with a gap are untested, and on ten faces of other crystals ionisation energies were on average 0.8 eV too low in r²SCAN and 0.4 eV off in HSE06, and up to 1.7 and 1.1 too low. No slab in those tests had a U."}, "notes": ["The slab was started in the crystal's magnetic order, and no other was tried at the face.", "The band edges are the crystal's own, and leave out the face's states in the gap.", "The moments are sizes, for each element's outermost atoms, however deep those lie. Each is within a sphere whose radius is about 0.4 of its atom's shortest bond, so a change in that bond at the face changes the value by that alone.", "The cut isn't flat, but goes round some atoms.", "The cut breaks 14.8 Ag–O (2.43 to 2.67 Å) and 4.9 Fe–O (2.04 Å) bonds per nm², for the two new faces together.", "With a U, the d or f electrons at a face may have several states, and no other was sought.", "The slab is bare and stoichiometric. A learned potential (PET-OMat) chose its cut and starting positions, from which r²SCAN+U relaxed it, with its middle held. A reconstruction may have been missed.", "The remaining notes are on the crystal's structure and ground state.", "In our tests on oxides, the gap in r²SCAN with a U missed measured ones by 0.5 eV on average, and was about as often too wide as too narrow.", "r²SCAN+U can choose the wrong magnetic order, or give one to a crystal that really has none."], "caution": "Some of these results are doubtful; see the notes after them.", "structure": {"cell": {"a": 13.939, "b": 5.279, "c": 7.684}, "sites": [["Ag", "4a", 0.1202, 0.1247, 0], ["Fe", "4a", 0.1263, 0.7949, 0.4857], ["Se", "4a", 0.0276, 0.3071, 0.6689], ["Se", "4a", 0.2218, 0.2763, 0.3058], ["O", "4a", 0.0109, 0.5821, 0.5554], ["O", "4a", 0.037, 0.0953, 0.5004], ["O", "4a", 0.0869, 0.7585, 0.2314], ["O", "4a", 0.164, 0.8396, 0.7403], ["O", "4a", 0.2145, 0.4895, 0.4752], ["O", "4a", 0.2396, 1.0012, 0.4145]], "relaxed_in": "r²SCAN+U (U = 2.5 eV on Fe)", "starting_structure": "a measured one from the Crystallography Open Database", "slab": {"atoms": 80, "thickness_A": 27.9, "surface_cell": {"a": 5.28, "b": 7.68, "gamma": 90.0}}}, "values": {"surface_energy_J_per_m2": 0.79, "ionisation_energy_eV": 8.97, "electron_affinity_eV": 6.9, "ionisation_energy_hse06_eV": 9.85, "electron_affinity_hse06_eV": 6.77, "gap_at_face_eV": 1.5, "filled_surface_states_above_valence_top_eV": 0.57, "tensile_surface_stress_averaged_over_directions_N_per_m": -0.2, "outer_atoms_move_out_from_slab_middle_A": {"O": 0.35}, "moment_within_spheres_of_topmost_atoms_μB": {"Fe": 3.83}, "their_moment_within_spheres_in_the_crystal_μB": {"Fe": 4.01}}, "ground_state": {"method": "r²SCAN+U", "program": "dft", "energy_above_hull_meV_per_atom": 0, "magnetic_order": "antiferromagnetic"}, "notes_on_the_results": {"notes": ["Those differ slightly, which adds to the error of any difference between the runs, and can by itself fail a check.", "Relaxing moves Ag atoms by up to 1.6 Å, so the values are of a face that has rearranged, and may no longer end as it was cut.", "Another cut of this face, which the learned potential puts about as low or lower, wasn't calculated to the end or failed a check."]}, "run_times": {"this_property": ["The learned potential PET-OMat, first guess at the structure, which DFT may not use (40 atoms): 8 s on 4 vCPUs (Intel Xeon).", "The learned potential PET-OMat, screening and relaxations of candidate slabs, 8 runs: from 8 s (at most 96 atoms) to 20 min (at most 194 atoms, 10 faces) on 16 vCPUs, summing to 44 min.", "r²SCAN+U single point, 21 runs (spin-polarised): from 22 s (40 atoms, 6 k-points, cell with vacuum) to 10 min (120 atoms, 8 k-points, cell with vacuum) on 16 vCPUs (AMD EPYC), summing to 59 min.", "r²SCAN+U single point, 2 runs (spin-polarised, cell with vacuum): 18 min (160 atoms, 33 k-points) and 23 min (120 atoms, 44 k-points) on 32 vCPUs.", "r²SCAN+U relaxation in a fixed cell, 6 runs (spin-polarised, cell with vacuum): from 1.8 min (40 atoms, 12 k-points, 8 steps) to 6.0 min (80 atoms, 15 k-points, 8 steps) on 16 vCPUs (AMD EPYC), summing to 25 min.", "r²SCAN+U single point with band energies, 3 runs (spin-polarised): from 23 s (40 atoms, 18 k-points, bands at 1 k-point) to 7.4 min (80 atoms, 24 k-points, bands at 29 k-points, cell with vacuum) on 16 vCPUs (AMD EPYC), summing to 13 min.", "HSE06 single point with band energies (40 atoms, 18 k-points, bands at 4 k-points, spin-polarised): 2.1 min on 32 vCPUs (AMD EPYC).", "HSE06 single point, 2 runs (40 atoms, spin-polarised, cell with vacuum): 2.7 min (6 k-points) and 6.7 min (12 k-points) on 16 vCPUs (AMD EPYC).", "r²SCAN+U single point, with its SCF unconverged, 3 runs (160 atoms, spin-polarised, cell with vacuum): from 79 min (4 k-points) to 10 h (33 k-points) on 32 vCPUs, summing to 15 h.", "r²SCAN+U single point (160 atoms, 4 k-points, spin-polarised, cell with vacuum): 2.9 h on 32 vCPUs (Intel Xeon).", "r²SCAN+U single point, out of memory (160 atoms, 33 k-points, spin-polarised, cell with vacuum): 62 s on 32 vCPUs (Intel Xeon).", "Together these used 639 vCPU-hours.", "These runs were for 9 cuts of its faces together."]}}